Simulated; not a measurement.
{"material": "amorphous La₂O₃", "defect": "interstitial Ca", "method": "These results are calculated by density functional theory, in the hybrid HSE06 unless a key names another functional. The film is modelled by 6 periodic cells, with no surface, which were chosen from 9 for a low energy and a wide gap. First the learned potential PET-MAD-S 1.6 quenched them from the melt at about 400 K/ps, with springs to keep hot anions from pairing. r²SCAN then aged each by keeping whichever of over 100 local disturbances lowered it, and r²SCAN+rVV10 relaxed it to zero stress. Plain r²SCAN then relaxed its atoms once more. Each site is a random hollow of a cell. The film only relaxes about the defect, and isn't melted or annealed with it, so an impurity that was there during growth may be bonded otherwise. The search can move the defect by a bond or more, and to another place at each charge. Our plane-wave PAW DFT code relaxed each charge at fixed volume and spin, first in r²SCAN (500 eV) from distorted starts and from the neighbouring charges' structures, and then in HSE06 (450 eV) from the best of those, at Γ. Spin–orbit coupling and zero-point motion are left out. Charged cells have Kumagai and Oba's correction, and vertical levels that of Gake et al., both in our own code, with the film's dielectric constants from perturbation theory in r²SCAN, at Γ in one to three of its cells.", "known_error": "In our tests, mostly on vacancies, H and main-group guests in oxides and nitrides, a site's thermodynamic level in HSE06 moved by 0.05 eV in VASP at the same structures (root mean square), by 0.2 in a cell four times as large, and by 0.2 with 60% more starts, which moved a mean of six sites by 0.1. Most hardly moved, and a few by 1 eV or more. Those starts moved HSE06's vertical levels by 0.4 eV, and formation energies in both HSE06 and r²SCAN by 0.2, apart from two sites in Si₃N₄. Where we compared them, HSE06's gaps of such cells lay from about 1.5 eV under measured ones (SiO₂ and AlN) to about 1 over (Nb₂O₅), so whether a level near an edge is in a real film's gap isn't settled.", "check_against_measurements": "In HSE06, eleven vertical levels in amorphous oxides were 0.9 eV from measured absorption, photoemission and detrapping energies (root mean square), which misses our bar of 0.6, though an absorption also has the attraction that these leave out. The error in a change was 1.2 eV, against 2.1 for predicting none. HSE06's thermodynamic levels in two silicate glasses failed against redox potentials in melts: under 80% of pairs were in order, and changes were worse than predicting none. A melt compensates each charge and these cells don't, and the errors follow the defect's charge, by about 1 eV for each unit.", "definitions": "A level is the Fermi level at which two relaxed charges are equal in energy, whatever barrier lies between them. A vertical level keeps the atoms of its first charge, and has no attraction between electron and hole. Each method's edges are its own highest filled and lowest empty levels of the same cell with nothing added. They can be tail states, and they and the film's own traps can lie on the miscoordinated atoms that a fast quench leaves. U is the level at which a charge gains an electron less that at which it loses one. It is given only at sites where every carrier is on or beside the defect, and the spin on the Ca changes in both steps with no bond between anions made or broken, so its mean needn't be the difference of the mean levels. A carrier counts as spread if under about half of it lies in a sphere of 15 atoms' volume. So small a cell can't hold a shallow, hydrogen-like state. A state with no unpaired electron is spin-restricted. Each method has its own state of each charge, which is the lowest that it found, except that one with a spread carrier has to be 0.7 eV lower to count, and one with a carrier trapped elsewhere 0.5 eV. Charges that weren't tried can be lower, as the film itself can trap further carriers. A bond is any contact within 0.45 Å of the covalent radii's sum that no third atom bridges at over 80°. Formation energies have the Fermi level at the method's own valence edge, and exchange atoms with fcc Ca. They leave out what the glass itself gained, where undoing the defect shows a gain. If the Ca held all the change, its formal valence would be the charge. An atom's spin or share is that in its Voronoi cell.", "charges_tried": ["+2", "+1", "0"], "site": "1 of 6", "place_angstrom": [4.46, 3.83, 1.19], "the_host_cells_atoms_by_number_of_bonds_in_r2scan": {"La": {"5": 2, "6": 22, "7": 17, "8": 1}, "O": {"3": 2, "4": 44, "5": 15, "6": 2}}, "structure_before_relaxing_made_from_the_r2scan_host": {"lattice_angstrom": [[12.027, 0.23, 0.23], [0.225, 12.414, -0.317], [0.245, -0.328, 12.133]], "positions_angstrom": {"La1": [8.21, 11.82, 6.51], "La2": [6.06, 0.1, 10.28], "La3": [2.31, 11.12, 9.7], "La4": [4.23, 10.18, 3.52], "La5": [5.82, 3.58, 11.82], "La6": [10.24, 11.91, 10.28], "La7": [8.06, 4.83, 2.61], "La8": [2.68, 5.59, 10.48], "La9": [1.64, 2.22, 10.28], "La10": [10.46, 7.85, 5.32], "La11": [8.44, 8.94, 8.68], "La12": [3.69, 0.41, 1.14], "La13": [8.68, 6.9, 11.78], "La14": [6.08, 7.59, 5.55], "La15": [1.89, 1.33, 4.78], "La16": [4.69, 2.47, 7.89], "La17": [1.86, 6.72, 3.96], "La18": [10.92, 2.04, 8.06], "La19": [7.89, 3.05, 5.91], "La20": [10.48, 9.98, 0.78], "La21": [12.02, 8.44, 9.94], "La22": [5.65, 0.74, 4.33], "La23": [10.21, 0.74, 4.25], "La24": [6.44, 10.21, 0.36], "La25": [6.69, 5.4, 8.74], "La26": [4.8, 11.11, 6.89], "La27": [12.77, 10.44, 3.64], "La28": [10.15, 3.08, 11.61], "La29": [5.02, 7.0, 1.94], "La30": [11.16, 4.2, 4.68], "La31": [8.05, 9.98, 3.64], "La32": [2.45, 8.18, 7.1], "La33": [12.13, 0.87, 1.32], "La34": [2.09, 3.74, 1.67], "La35": [11.43, 6.48, 1.63], "La36": [10.75, 5.68, 8.29], "La37": [7.64, 1.15, 1.41], "La38": [1.79, 4.49, 6.97], "La39": [4.96, 8.41, 9.93], "La40": [-0.36, 10.62, 6.63], "La41": [4.68, 4.27, 4.52], "La42": [2.13, 8.89, 0.52], "O43": [6.67, 15.31, 3.55], "O44": [10.18, 0.83, 12.66], "O45": [6.18, 3.08, 9.66], "O46": [8.02, 11.68, 11.45], "O47": [12.71, 5.19, 3.24], "O48": [3.74, 9.72, 8.36], "O49": [10.08, 10.51, 5.04], "O50": [8.19, 8.41, 5.53], "O51": [3.61, -0.27, 5.23], "O52": [4.93, 5.98, 10.16], "O53": [11.24, 11.61, 2.31], "O54": [4.13, 9.05, 5.65], "O55": [0.99, 9.72, 8.24], "O56": [7.79, 3.27, 0.75], "O57": [0.81, 8.76, 5.38], "O58": [8.37, 9.17, 1.33], "O59": [9.26, 3.05, 3.93], "O60": [9.66, 4.15, 6.99], "O61": [2.84, 3.67, 8.86], "O62": [6.36, 1.2, 6.61], "O63": [0.34, 0.31, 9.21], "O64": [3.15, 6.08, 5.79], "O65": [12.26, -0.14, 5.5], "O66": [0.18, 1.83, 3.12], "O67": [6.65, 5.93, 0.74], "O68": [6.82, 10.91, 8.23], "O69": [5.76, 1.3, 12.34], "O70": [12.46, 2.97, 6.36], "O71": [11.65, 3.73, 9.54], "O72": [9.92, 6.11, 3.69], "O73": [10.47, 8.05, 7.76], "O74": [12.19, 3.25, 0.33], "O75": [6.25, 5.93, 3.83], "O76": [5.4, -0.7, 2.39], "O77": [9.75, 11.13, 8.1], "O78": [3.37, 2.08, 2.91], "O79": [2.57, 8.07, 10.4], "O80": [2.37, 11.26, 1.96], "O81": [3.37, 2.91, 5.96], "O82": [1.17, 6.3, 8.57], "O83": [11.95, 6.03, 6.03], "O84": [6.0, 8.74, 3.21], "O85": [3.52, 5.35, 2.78], "O86": [7.18, 8.46, 10.69], "O87": [1.92, 6.2, 12.65], "O88": [3.96, 0.41, 8.9], "O89": [8.23, 12.45, 3.33], "O90": [9.57, 5.42, 0.74], "O91": [2.79, 8.46, 2.81], "O92": [9.47, 1.61, 9.86], "O93": [2.41, 12.83, 11.41], "O94": [6.44, 10.93, 5.06], "O95": [6.06, 4.38, 6.74], "O96": [6.32, 7.57, 7.95], "O97": [8.83, 6.16, 9.56], "O98": [11.71, 8.67, 2.54], "O99": [3.4, 3.55, 11.76], "O100": [4.47, 8.76, 0.38], "O101": [9.95, 9.49, 10.46], "O102": [0.57, 10.22, 11.31], "O103": [11.13, 7.52, 11.95], "O104": [4.73, -1.43, 11.38], "O105": [9.4, 1.2, 6.42], "Ca106": [4.46, 3.83, 1.19]}}, "gap_in_hse06_ev": 4.92, "gap_in_r2scan_ev": 3.86, "levels": [{"charges": "+2/+1", "above_valence_edge_in_hse06_ev": 4.14, "below_conduction_edge_in_hse06_ev": 0.78, "above_valence_edge_in_r2scan_ev": 3.31, "notes_on_hse06": ["Here a carrier lies mainly on the film's atoms beyond the defect's first neighbours at charge +1, in a trap that the film has anyway or that the defect made."]}, {"charges": "+1/0", "above_valence_edge_in_hse06_ev": 4.33, "below_conduction_edge_in_hse06_ev": 0.59, "above_valence_edge_in_r2scan_ev": 3.61, "notes_on_hse06": ["Here a carrier lies mainly on the film's atoms beyond the defect's first neighbours at charge +1 and 0, in a trap that the film has anyway or that the defect made."]}], "states_in_hse06": [{"charge": "+2", "unpaired_electrons": 0, "lowest_of_the_charges_tried_at_fermi_levels": "below 4.14 eV", "formation_energy_in_r2scan_ev": -5.37, "correction_included_in_hse06_ev": 0.52, "bonds_of_the_added_Ca": "O at 2.20, O at 2.23, O at 2.32, O at 2.40, O at 2.51 Å", "unpaired_electrons_tried_in_either_method": [0], "starts": {"HSE06": 1, "r²SCAN": 9}, "largest_force_ev_per_angstrom": 0.034, "relaxed_positions_of_atoms_that_moved_over_0.15_angstrom": {"La3": [2.58, 10.87, 9.81], "La5": [6.2, 3.73, 11.48], "La6": [10.18, 12.15, 10.16], "La7": [8.12, 4.96, 2.71], "La8": [2.88, 5.46, 10.51], "La9": [1.42, 1.93, 10.02], "La10": [10.52, 7.93, 5.6], "La11": [8.53, 9.2, 8.77], "La12": [3.57, 0.22, 1.1], "La14": [6.31, 7.97, 5.55], "La16": [4.6, 2.33, 7.9], "La18": [10.66, 2.14, 7.97], "La19": [7.77, 2.95, 5.85], "La20": [10.59, 10.12, 0.6], "La25": [7.04, 5.37, 8.53], "La28": [10.11, 3.29, 11.56], "La31": [8.2, 10.1, 3.55], "La33": [12.1, 1.13, 1.33], "La34": [1.9, 4.03, 1.5], "La35": [11.38, 6.7, 1.69], "La36": [10.66, 5.61, 8.47], "La38": [1.62, 4.43, 7.14], "La39": [5.15, 8.16, 9.93], "La40": [-0.15, 10.88, 6.74], "La41": [4.67, 4.61, 5.03], "La42": [2.23, 8.77, 0.53], "O43": [6.33, 15.37, 3.55], "O44": [10.23, 0.95, 12.54], "O45": [6.05, 2.42, 9.67], "O47": [12.65, 5.36, 3.27], "O48": [3.97, 9.55, 8.39], "O49": [10.32, 10.65, 4.86], "O50": [8.36, 8.87, 5.72], "O52": [5.25, 5.72, 10.01], "O53": [11.26, 11.78, 2.2], "O55": [1.15, 9.7, 8.23], "O58": [8.5, 9.34, 1.34], "O59": [9.17, 3.19, 3.99], "O60": [9.24, 4.24, 7.19], "O61": [2.79, 3.51, 9.02], "O62": [6.27, 1.08, 6.54], "O63": [0.04, 0.27, 8.91], "O64": [2.99, 6.06, 5.99], "O65": [12.32, 0.0, 5.47], "O66": [0.05, 1.99, 3.14], "O67": [6.73, 5.93, 0.94], "O69": [5.73, 1.38, 12.59], "O70": [12.29, 3.02, 6.33], "O71": [11.7, 3.68, 9.41], "O72": [9.95, 6.38, 3.83], "O73": [10.32, 7.88, 8.04], "O74": [12.28, 3.3, 0.15], "O75": [6.33, 6.08, 4.12], "O77": [9.82, 11.22, 7.97], "O78": [3.07, 2.05, 2.57], "O79": [2.82, 7.82, 10.36], "O80": [2.45, 11.04, 1.98], "O81": [3.24, 2.99, 6.0], "O82": [1.13, 6.2, 8.7], "O83": [11.78, 5.97, 6.25], "O84": [6.12, 8.8, 3.09], "O85": [3.58, 5.21, 3.02], "O86": [7.37, 8.46, 10.68], "O87": [1.82, 5.98, 12.58], "O88": [3.78, 0.25, 8.88], "O90": [9.62, 5.46, 0.97], "O91": [2.98, 8.25, 2.79], "O92": [9.37, 1.83, 9.87], "O93": [2.28, 12.73, 11.32], "O95": [6.0, 4.12, 6.93], "O96": [6.65, 7.5, 7.9], "O97": [8.85, 5.32, 10.12], "O98": [12.01, 8.89, 2.16], "O99": [4.06, 3.99, 12.3], "O100": [4.65, 8.56, 0.31], "O101": [10.2, 9.78, 10.39], "O102": [0.94, 9.83, 11.33], "O103": [10.96, 7.51, 11.84], "O104": [4.59, -1.51, 11.42], "Ca106": [4.84, 3.26, 2.06]}}, {"charge": "+1", "unpaired_electrons": 1, "carriers": "some trapped elsewhere in the film", "lowest_of_the_charges_tried_at_fermi_levels": "above 4.14 eV and below 4.33 eV", "formation_energy_in_r2scan_ev": -2.06, "correction_included_in_hse06_ev": 0.24, "bonds_of_the_added_Ca": "O at 2.22, O at 2.22, O at 2.29, O at 2.43, O at 2.51 Å", "atoms_with_most_spin": [{"atom": "La5", "spin": 0.23, "from_the_added_atom_angstrom": 3.0, "bonds": "O at 2.26, O at 2.33, O at 2.47, O at 2.58, O at 2.68, O at 2.73 Å"}, {"atom": "La25", "spin": 0.21, "from_the_added_atom_angstrom": 6.5, "bonds": "O at 2.28, O at 2.32, O at 2.38, O at 2.43, O at 2.75 Å"}, {"atom": "La13", "spin": 0.12, "from_the_added_atom_angstrom": 5.9, "bonds": "O at 2.36, O at 2.42, O at 2.42, O at 2.43, O at 2.49, O at 2.71 Å"}, {"atom": "La28", "spin": 0.12, "from_the_added_atom_angstrom": 5.6, "bonds": "O at 2.35, O at 2.37, O at 2.47, O at 2.49, O at 2.50, O at 2.71 Å"}], "other_minima": [{"uncorrected_energy_over_this_in_hse06_ev": 0.1, "unpaired_electrons": 1}], "unpaired_electrons_tried_in_either_method": [1], "starts": {"HSE06": 2, "r²SCAN": 18}, "largest_force_ev_per_angstrom": 0.031, "relaxed_positions_of_atoms_that_moved_over_0.15_angstrom": {"La3": [2.57, 10.88, 9.81], "La5": [6.22, 3.68, 11.49], "La6": [10.15, 12.06, 10.18], "La7": [8.12, 4.96, 2.66], "La8": [2.92, 5.45, 10.51], "La9": [1.38, 1.92, 10.04], "La10": [10.55, 7.97, 5.41], "La11": [8.61, 8.97, 8.71], "La12": [3.58, 0.2, 1.12], "La14": [6.27, 7.9, 5.54], "La16": [4.61, 2.3, 7.94], "La18": [10.62, 2.16, 8.04], "La19": [7.77, 2.95, 5.85], "La20": [10.56, 10.05, 0.64], "La24": [6.41, 10.08, 0.44], "La25": [7.09, 5.41, 8.53], "La31": [8.15, 10.06, 3.56], "La33": [12.11, 1.04, 1.35], "La34": [1.92, 3.98, 1.48], "La35": [11.38, 6.62, 1.64], "La38": [1.65, 4.38, 7.12], "La39": [5.13, 8.17, 9.9], "La40": [-0.23, 10.74, 6.75], "La41": [4.68, 4.57, 5.04], "La42": [2.21, 8.74, 0.52], "O43": [6.31, 15.32, 3.57], "O45": [6.01, 2.3, 9.73], "O48": [3.92, 9.53, 8.38], "O49": [10.29, 10.56, 4.88], "O50": [8.35, 8.72, 5.64], "O52": [5.23, 5.72, 9.99], "O55": [1.15, 9.71, 8.26], "O59": [9.16, 3.15, 3.99], "O60": [9.23, 4.26, 7.24], "O61": [2.77, 3.49, 9.02], "O62": [6.26, 1.06, 6.56], "O63": [0.01, 0.29, 9.0], "O64": [3.0, 6.02, 5.97], "O66": [0.03, 1.91, 3.17], "O67": [6.72, 5.92, 0.91], "O69": [5.73, 1.32, 12.66], "O70": [12.27, 3.0, 6.35], "O72": [9.93, 6.26, 3.7], "O73": [10.65, 8.18, 7.74], "O75": [6.31, 6.02, 4.08], "O78": [3.07, 2.02, 2.6], "O79": [2.78, 7.82, 10.38], "O80": [2.43, 11.03, 1.98], "O84": [6.08, 8.76, 3.08], "O85": [3.58, 5.17, 3.02], "O87": [1.84, 5.95, 12.57], "O88": [3.75, 0.21, 8.87], "O91": [2.95, 8.22, 2.79], "O92": [9.32, 1.76, 9.92], "O93": [2.3, 12.74, 11.34], "O94": [6.39, 10.79, 5.04], "O95": [6.01, 4.11, 6.94], "O96": [6.53, 7.52, 7.88], "O97": [9.01, 6.62, 9.42], "O98": [11.92, 8.79, 2.28], "O99": [4.06, 3.98, 12.29], "O100": [4.6, 8.53, 0.33], "O101": [10.18, 9.69, 10.4], "O102": [0.9, 9.84, 11.36], "O104": [4.55, -1.55, 11.43], "O105": [9.26, 1.21, 6.38], "Ca106": [4.85, 3.22, 2.07]}}, {"charge": "0", "unpaired_electrons": 0, "carriers": "some trapped elsewhere in the film", "lowest_of_the_charges_tried_at_fermi_levels": "above 4.33 eV", "formation_energy_in_r2scan_ev": 1.55, "bonds_of_the_added_Ca": "O at 2.21, O at 2.23, O at 2.32, O at 2.39, O at 2.48 Å", "trapped_pairs": [{"what": "a pair of electrons", "mainly_on": [{"atom": "La25", "share": 0.21, "from_the_added_atom_angstrom": 6.4, "bonds": "O at 2.25, O at 2.30, O at 2.34, O at 2.53 Å"}, {"atom": "La36", "share": 0.1, "from_the_added_atom_angstrom": 8.3, "bonds": "O at 2.25, O at 2.46, O at 2.48, O at 2.49, O at 2.52 Å"}]}], "other_minima": [{"uncorrected_energy_over_this_in_hse06_ev": 0.05, "unpaired_electrons": 2, "carriers": "some away from the defect"}, {"uncorrected_energy_over_this_in_hse06_ev": 0.36, "unpaired_electrons": 2}], "unpaired_electrons_tried_in_either_method": [0, 2], "starts": {"HSE06": 3, "r²SCAN": 24}, "largest_force_ev_per_angstrom": 0.035, "relaxed_positions_of_atoms_that_moved_over_0.15_angstrom": {"La5": [6.22, 3.75, 11.45], "La6": [10.31, 12.17, 10.14], "La7": [8.09, 4.97, 2.74], "La8": [2.98, 5.5, 10.56], "La9": [1.47, 2.08, 10.11], "La10": [10.3, 7.77, 5.59], "La11": [8.7, 9.23, 8.76], "La12": [3.59, 0.24, 1.1], "La13": [8.58, 6.78, 11.84], "La14": [6.3, 7.96, 5.6], "La17": [1.76, 6.84, 4.15], "La18": [10.84, 2.02, 7.88], "La20": [10.54, 10.08, 0.5], "La21": [12.22, 8.32, 9.88], "La25": [6.72, 5.59, 8.53], "La27": [12.58, 10.52, 3.52], "La28": [10.07, 3.31, 11.49], "La29": [5.0, 6.99, 2.11], "La31": [8.14, 10.15, 3.54], "La32": [2.96, 7.99, 7.42], "La33": [12.08, 1.17, 1.32], "La34": [1.93, 4.06, 1.56], "La35": [11.37, 6.68, 1.62], "La36": [10.42, 5.58, 8.36], "La38": [1.59, 4.44, 7.18], "La39": [5.11, 8.42, 10.04], "La40": [-0.15, 10.56, 6.6], "La41": [4.65, 4.64, 5.04], "O43": [6.36, 15.45, 3.55], "O44": [10.24, 1.05, 12.49], "O45": [6.06, 2.36, 9.71], "O47": [12.62, 5.4, 3.28], "O48": [3.98, 9.81, 8.51], "O49": [10.19, 10.82, 4.75], "O50": [8.31, 9.05, 5.77], "O52": [5.29, 5.84, 10.31], "O53": [11.2, 11.79, 2.09], "O55": [1.25, 9.6, 8.14], "O57": [0.47, 8.67, 5.1], "O58": [8.49, 9.29, 1.33], "O59": [9.16, 3.16, 3.97], "O60": [9.61, 3.94, 7.04], "O61": [2.87, 3.58, 9.04], "O64": [2.92, 6.05, 5.94], "O66": [0.06, 1.97, 3.14], "O67": [6.68, 5.92, 1.01], "O69": [5.77, 1.36, 12.62], "O71": [11.74, 3.73, 9.28], "O72": [9.88, 6.33, 3.76], "O73": [10.6, 8.04, 8.05], "O74": [12.24, 3.41, 0.18], "O75": [6.25, 6.15, 4.11], "O77": [9.93, 11.28, 7.94], "O78": [3.13, 2.06, 2.61], "O79": [2.86, 7.89, 10.37], "O80": [2.41, 11.09, 1.98], "O82": [1.41, 6.26, 8.67], "O83": [11.72, 5.91, 6.26], "O85": [3.59, 5.19, 3.0], "O86": [7.4, 8.45, 10.58], "O87": [1.83, 6.01, 12.58], "O88": [3.8, 0.33, 8.87], "O90": [9.58, 5.46, 0.93], "O91": [2.89, 8.3, 2.83], "O92": [9.48, 1.81, 9.78], "O95": [6.01, 4.14, 6.96], "O96": [5.36, 7.33, 7.77], "O97": [8.65, 5.19, 10.12], "O98": [11.99, 8.89, 2.0], "O99": [4.02, 3.91, 12.27], "O100": [4.64, 8.66, 0.41], "O101": [10.27, 9.81, 10.34], "O102": [0.93, 9.87, 11.27], "O103": [10.89, 7.45, 11.73], "O105": [9.28, 1.21, 6.32], "Ca106": [4.88, 3.29, 2.04]}}]}